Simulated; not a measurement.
{"formula": "MgZr3", "space_group": "I4/mmm", "property": "optical response and colour of a metal", "method": {"name": "r²SCAN", "program": "dft", "known_error": "In our tests on 21 metals, its reflectance near 633 nm missed the measured one by 4 percentage points in the median, but by 19 to 28 in copper, TiN and AuAl₂, and in an earlier test by 38 in VN."}, "notes": ["The spectrum is that of independent particles, without local fields or spin–orbit coupling. The free electrons' damping isn't calculated, but taken as 0.1 eV. The transitions between bands are smeared by 0.1 eV, and their lifetimes, which would smooth peaks and dips, are left out.", "A reflectance is a flat surface's at normal incidence, and the colour is that of its mirror reflection in daylight. They and ε are means over polarisations. The film is free-standing and has that mean ε, and the sunlight is AM1.5G. The sphere is far smaller than the wavelength, and a value for a range is a mean over photon energy. The dip is the lowest clear local minimum from 390 to 750 nm, and its place is only rough.", "The lowest plasmon is taken as the first energy at which ε₁ rises through zero with an ε₂ under 2, or under 5 if that zero is sharp. The strongest peak of energy loss can lie far higher. Over 8 eV ε₁ often grazes zero, so the plasmon can be many eV wide, and another zero could have counted. Its energy hasn't been tested against measurement."], "caution": "The crystal's structure or ground state is in some doubt; see the notes after the results.", "values": {"unscreened_plasma_energy_of_free_electrons_eV": 2.3, "least_unscreened_plasma_energy_over_polarisations_eV": 2.16, "polarisation_of_plasmon_and_onset": "none, as they are those of the mean ε", "lowest_plasmon_eV": 15.34, "interband_onset_eV": null, "reflectance_percent": {"450 nm": 55, "550 nm": 59, "633 nm": 58, "650 nm": 59}, "permittivity_at_633_nm": {"ε1": -3.7, "ε2": 21}, "dip_in_reflectance": {"wavelength_nm": 440, "reflectance_percent": 54}, "interband_ε2": {"0.5 eV": 86, "0.75 eV": 67, "1 eV": 56, "1.25 eV": 44, "1.5 eV": 32, "2 eV": 21, "3 eV": 16, "5 eV": 6.0}, "plasmonic_quality_−ε1/ε2_at_633_nm": 0.18, "colour_CIELAB": {"L*": 81, "a*": -2, "b*": 3, "C*": 4}, "sunlight_absorbed_by_an_opaque_piece_percent": 37, "daylight_through_a_10_nm_film_percent": 20, "width_of_hyperbolic_range_eV": 0.0, "absorption_of_a_small_sphere_in_water_um2_per_um3": {"400 to 700 nm": 14, "700 to 1350 nm": 4.0}, "mean_interband_ε2_from_800_to_2500_nm": 54}, "structure": {"cell": {"a": 4.464, "c": 18.032}, "sites": [["Mg", "4e", 0, 0, 0.1246], ["Zr", "4c", 0, 0.5, 0], ["Zr", "4d", 0, 0.5, 0.25], ["Zr", "4e", 0, 0, 0.3753]], "relaxed_in": "r²SCAN", "starting_structure": "a calculated one from the Alexandria database"}, "ground_state": {"method": "r²SCAN", "program": "dft", "energy_above_hull_meV_per_atom": 51, "magnetic_order": "none"}, "notes_on_the_results": {"notes": ["The free electrons' plasma energy is 2.30 eV (2.4 across c and 2.2 along c). The mean ε₁ first rises through zero at 0.16 eV, but with an ε₂ of 255 that is too damped to count as a plasmon. The lowest zero that is sharp, or has little loss, is the plasmon at 15.34 eV. By axis, the lowest plasmons are: 7.09 eV (a zero at 0.21 eV is too damped) across c and none under 8 eV (a zero at 0.12 eV is too damped) along c.", "The mean ε₂ of the transitions between bands is already over 1 at 0.3 eV, the lowest energy that is looked at, so no onset is given. A clear window, in which it stays under 1 just above the plasmon, is looked for only where the plasmon lies under 5 eV.", "At 633 nm, depending on the polarisation, it reflects 59% across c and 57% along c, a contrast of 2 points.", "The absorption of a small sphere of it in water has no strong, clear peak between 0.5 and 5 eV, but rises to 90 μm² per μm³ by 5 eV. The sphere's plasmon needs ε₁ near −3.5 and a small ε₂.", "From 7.10 eV to 7.55 eV, ε₁ is negative for one polarisation and positive for another, and that is the widest of several such stretches. But to count as hyperbolic it has to be larger in size than ε₂ in both, and no such range is 0.05 eV wide. Within that stretch it comes nearest at 7.28 eV, where ε is 1.0 + 3.5i across c and −1.3 + 3.8i along c.", "The remaining notes are on the crystal's structure and ground state.", "Another structure of this formula, one from Alexandria in space group P4/mmm, lies 16 meV per atom below the crystal."]}, "run_times": {"this_property": ["r²SCAN single point with independent-particle optics (8 atoms, 400 k-points, 200-point k-mesh for the optics, 128 bands, k·p interpolation between the k-points): 57 s on 4 vCPUs (Intel Xeon)."]}}